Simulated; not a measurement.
{"material": "amorphous SiO₂/largely crystalline HfO₂ with an oxide layer of 75% Y and 25% Ta", "family": "dipole layers between amorphous silica and largely crystalline hafnia", "design": {"dopant": "Y", "codopant": "Ta", "share": 25}, "added_cations_1e14_per_cm2": {"Ta": 1.81, "Y": 5.44}, "method": "Learned potentials made this structure. NEP89 quenched the two films, and PET-MAD relaxed them, and then, with every mass set to 25 u, melted the middle of the stack at 5000 K, held it at 3200 K for 4.5 ps, cooled it to 1400 K in 9 ps and then to 100 K, and relaxed it. r²SCAN at 500 eV (PAW, Γ point, dipole correction) then relaxed it for up to 12 steps, towards 0.12 eV/Å. Atoms tagged 0 stayed where the potentials put them, and those tagged 2 moved as one body. The undoped stacks' and crystalline oxides' values were calculated beforehand in the DFT code, with the same PAW files. A threshold shift is the vacuum step of a blank, which is the same stack with a layer of HfO₂, less this stack's.", "check_against_measurements": "This method missed its check: for six elements, differences between mean shifts were 0.32 V off, where 0.25 was allowed and predicting no change gives 0.44. That supports a large change's direction, and not its size. The other quantities are unchecked. Measured with Y alone, in other stacks: −0.14 V for 0.1 nm of its oxide, and −0.22 V for 0.7 nm (Zheng et al., IEEE Transactions on Electron Devices, 2022).", "limits": "There is no silicon channel, gate metal or fixed charge, and the layer was put at the interface by hand. The potentials have no explicit long-range electrostatics. PET-MAD's energies favour large dipoles more than r²SCAN's do, so it probably exaggerates differences between layers. The slab's free faces can set its gap. The melt's height is fixed by an assumed volume for each oxide, which the added thickness mostly repeats.", "note": "This is one small glass. Its step scatters from glass to glass by 0.6 to 1.2 V, depending on the layer, so only the mean of many is a prediction. A state's shares are as the DFT code divides it among the atoms, and another division would give other shares.", "zero_of_the_shifts": "The blank only adds HfO₂ to HfO₂, which should shift nothing, yet its vacuum step lies 0.26 ± 0.05 V from that of the stack with no layer, for an unknown cause. So the zero of these shifts is unsure by about that much, and those from the blank were mostly more negative than the measured ones. This layer's mean shift is negative from the blank and positive from the stack with no layer, so the calculation doesn't show which way it moves a threshold.", "threshold_shift_of_all_cells_V": {"mean": -0.205, "standard_error": 0.072, "cells": 128, "mean_from_the_stack_with_no_layer": 0.06}, "r2SCAN": {"vacuum_step_hafnia_less_silica_eV": -2.535, "slab_gap_eV": 3.642, "highest_filled_state_shares": {"Si": 0.04, "O": 0.95, "Hf": 0.0, "Y": 0.02, "Ta": 0.0}, "lowest_empty_state_shares": {"Si": 0.0, "O": 0.4, "Hf": 0.6, "Y": 0.0, "Ta": 0.0}, "threshold_shift_V": 1.062, "largest_force_left_eV_per_angstrom": 0.051, "dopants": {"Ta": {"effective_coordination_number": 4.74, "oxygen_bond_angstrom": 1.912, "share_of_its_oxygens_on_Si": 0.1, "share_of_its_oxygens_on_Hf": 0.5}, "Y": {"effective_coordination_number": 5.37, "oxygen_bond_angstrom": 2.258, "share_of_its_oxygens_on_Si": 0.43, "share_of_its_oxygens_on_Hf": 0.35}}, "Si_O_Si_bridges": 41, "oxygens_on_one_Si": 14, "O_O_bonds": 0}, "structure_from_the_learned_potentials": {"cell_angstrom": [10.5, 10.5, 29.0], "elements": "Si Si O O O O O Si O O Si O O O Si O O O Si O O Si Si O O O O Si O O O O Si O Si O Si O Si O O O O O Si O Si Si Si O O Si Si O O O O O O Si O O O O O Si O Si Si O Si O O O O Hf O Hf Hf Hf O O O O O O Hf Hf Hf O O O Hf Hf Hf O O O O O Hf O O O O Hf Hf O O Hf O Hf O O O Hf Hf O O O Hf Hf O O Hf O Hf Hf O Hf O Hf O O O O O O O O O O O O Y Y O Ta O O Y O Y O O Y O O O O O Y O Ta O O", "tags": "0001110101000000110010010001101100011110110111111000000001011011000101102221221221121121121221121121222211112222121212121211112221221111111122221111111111111111111111", "positions_angstrom": [[7.484, 8.54, 6.26], [7.099, 0.85, 6.248], [1.597, 6.34, 5.917], [3.41, 2.553, 12.733], [5.696, 3.875, 12.198], [8.369, 0.321, 11.539], [4.735, 9.194, 8.926], [2.141, 10.252, 11.088], [6.748, 2.186, 5.382], [2.774, 0.943, 10.208], [2.865, 2.581, 6.385], [6.34, 3.605, 7.492], [8.898, 7.745, 6.306], [1.711, 3.65, 5.948], [1.023, 4.974, 6.559], [5.766, 0.5, 7.148], [3.917, 5.066, 15.143], [7.975, 4.983, 12.329], [5.43, 6.338, 6.023], [4.28, 2.982, 5.745], [7.548, 2.706, 10.738], [6.027, 9.98, 8.398], [9.657, 0.68, 8.078], [10.188, 2.733, 11.627], [5.428, 6.012, 7.638], [2.886, 7.628, 7.874], [1.308, 4.886, 8.161], [8.231, 5.222, 13.95], [1.072, 6.336, 10.607], [9.919, 5.189, 6.367], [6.659, 0.346, 9.613], [1.503, 4.947, 13.648], [6.574, 5.019, 8.275], [10.076, 2.051, 8.873], [5.82, 3.424, 5.952], [1.644, 3.217, 10.162], [7.054, 1.167, 10.95], [2.744, 10.204, 12.543], [2.596, 5.803, 14.511], [6.456, 7.503, 5.594], [4.317, 2.935, 10.262], [9.876, 4.562, 9.715], [7.07, 8.876, 7.808], [2.92, 7.071, 13.564], [7.003, 4.165, 11.275], [6.603, 4.946, 9.898], [8.959, 3.438, 16.023], [4.707, 2.622, 11.839], [9.562, 9.868, 10.785], [3.097, 2.569, 7.984], [2.08, 8.963, 5.788], [1.762, 10.338, 6.619], [2.645, 7.499, 6.27], [8.332, 1.097, 7.268], [2.472, 10.2, 8.062], [7.482, 9.965, 5.448], [10.321, 6.966, 8.318], [2.466, 8.876, 10.259], [4.007, 6.961, 5.58], [0.454, 5.751, 9.277], [0.512, 0.011, 11.21], [2.395, 1.121, 5.864], [9.414, 9.993, 9.181], [5.722, 1.286, 11.885], [0.201, 0.15, 6.948], [9.241, 6.435, 7.197], [7.943, 5.784, 7.888], [10.478, 3.088, 10.099], [3.154, 8.936, 8.796], [9.472, 8.546, 11.686], [2.94, 2.426, 9.587], [5.884, 4.93, 5.296], [5.501, 4.178, 21.688], [5.504, 7.679, 21.681], [8.029, 0.685, 21.882], [10.498, 7.615, 19.594], [8.026, 7.683, 21.879], [4.245, 0.678, 23.265], [5.114, 0.655, 19.541], [9.495, 4.181, 23.277], [2.775, 7.676, 21.872], [6.586, 7.649, 18.083], [3.818, 7.861, 17.937], [0.254, 0.692, 21.684], [5.154, 2.276, 15.286], [1.805, 6.392, 15.841], [4.246, 4.177, 23.271], [7.838, 2.335, 18.287], [2.587, 9.43, 18.288], [5.535, 2.431, 23.645], [3.733, 0.641, 18.036], [0.25, 4.179, 21.694], [9.495, 7.682, 23.266], [7.823, 5.976, 18.325], [0.185, 4.22, 19.601], [3.095, 2.424, 23.7], [4.822, 9.87, 15.278], [6.426, 0.503, 17.683], [0.286, 9.433, 23.628], [9.324, 9.3, 19.834], [1.663, 9.429, 22.161], [0.253, 7.678, 21.683], [2.779, 0.682, 21.875], [3.096, 9.427, 23.686], [9.344, 5.835, 19.634], [10.392, 0.703, 19.658], [5.177, 4.195, 19.527], [2.199, 2.042, 16.196], [8.345, 5.937, 23.699], [9.498, 0.683, 23.269], [5.506, 0.689, 21.686], [1.659, 2.429, 22.174], [9.78, 9.912, 15.954], [5.534, 9.43, 23.633], [6.607, 2.349, 19.861], [6.911, 5.931, 22.17], [5.452, 4.103, 15.925], [8.026, 4.182, 21.891], [1.36, 5.97, 20.02], [3.096, 5.932, 23.697], [7.892, 9.318, 18.402], [6.914, 9.433, 22.169], [1.362, 2.402, 20.025], [9.969, 2.285, 16.503], [2.62, 2.435, 18.174], [9.346, 2.677, 19.563], [4.244, 7.676, 23.26], [1.658, 5.926, 22.173], [8.348, 9.432, 23.697], [5.126, 7.675, 19.526], [0.285, 5.934, 23.645], [6.911, 2.433, 22.176], [4.075, 9.436, 19.873], [7.449, 0.211, 14.643], [9.061, 7.653, 17.822], [4.082, 2.461, 19.757], [6.671, 5.883, 20.023], [1.384, 4.103, 18.052], [1.351, 9.458, 20.006], [8.822, 0.62, 18.308], [8.347, 2.431, 23.704], [5.534, 5.93, 23.637], [0.287, 2.428, 23.648], [2.775, 4.178, 21.888], [0.084, 7.832, 15.987], [0.408, 6.9, 12.551], [4.048, 3.952, 17.664], [6.02, 0.651, 15.684], [4.133, 5.882, 19.615], [1.181, 7.789, 18.014], [2.94, 9.094, 14.278], [6.627, 9.508, 19.959], [1.332, 2.863, 12.992], [9.183, 6.525, 14.155], [1.93, 9.676, 16.224], [2.63, 5.951, 17.888], [1.11, 0.707, 18.106], [0.594, 8.569, 13.982], [6.483, 4.39, 17.916], [6.9, 5.123, 14.911], [0.494, 1.088, 14.176], [9.434, 10.072, 13.699], [7.487, 2.697, 16.271], [0.749, 0.832, 16.043], [8.995, 4.544, 17.255], [9.164, 3.937, 14.511]]}, "structure_after_r2SCAN": {"cell_angstrom": [10.5, 10.5, 29.0], "elements": "Si Si O O O O O Si O O Si O O O Si O O O Si O O Si Si O O O O Si O O O O Si O Si O Si O Si O O O O O Si O Si Si Si O O Si Si O O O O O O Si O O O O O Si O Si Si O Si O O O O Hf O Hf Hf Hf O O O O O O Hf Hf Hf O O O Hf Hf Hf O O O O O Hf O O O O Hf Hf O O Hf O Hf O O O Hf Hf O O O Hf Hf O O Hf O Hf Hf O Hf O Hf O O O O O O O O O O O O Y Y O Ta O O Y O Y O O Y O O O O O Y O Ta O O", "tags": "0001110101000000110010010001101100011110110111111000000001011011000101102221221221121121121221121121222211112222121212121211112221221111111122221111111111111111111111", "positions_angstrom": [[7.484, 8.54, 6.26], [7.099, 0.85, 6.248], [1.597, 6.34, 5.917], [3.384, 2.484, 12.703], [5.658, 3.805, 12.197], [8.308, 0.203, 11.513], [4.735, 9.194, 8.926], [2.04, 10.217, 11.043], [6.748, 2.186, 5.382], [2.659, 0.95, 10.224], [2.865, 2.581, 6.385], [6.34, 3.605, 7.492], [8.898, 7.745, 6.306], [1.711, 3.65, 5.948], [1.023, 4.974, 6.559], [5.766, 0.5, 7.148], [3.715, 4.798, 14.82], [7.898, 4.951, 12.299], [5.43, 6.338, 6.023], [4.28, 2.982, 5.745], [7.541, 2.659, 10.762], [6.027, 9.98, 8.398], [9.657, 0.68, 8.078], [10.249, 2.584, 11.595], [5.428, 6.012, 7.638], [2.886, 7.628, 7.874], [1.308, 4.886, 8.161], [8.014, 5.09, 13.939], [1.154, 6.414, 10.518], [9.919, 5.189, 6.367], [6.635, 0.353, 9.605], [1.258, 4.546, 13.449], [6.574, 5.019, 8.275], [10.076, 2.051, 8.873], [5.82, 3.424, 5.952], [1.668, 3.261, 10.107], [7.034, 1.122, 10.953], [2.472, 10.273, 12.575], [2.359, 5.466, 14.206], [6.456, 7.503, 5.594], [4.34, 2.833, 10.238], [9.931, 4.585, 9.827], [7.07, 8.876, 7.808], [2.591, 6.719, 13.209], [6.945, 4.108, 11.248], [6.572, 4.913, 9.895], [8.663, 3.06, 15.812], [4.677, 2.543, 11.82], [9.462, 9.74, 10.678], [3.097, 2.569, 7.984], [2.08, 8.963, 5.788], [1.762, 10.338, 6.619], [2.645, 7.499, 6.27], [8.332, 1.097, 7.268], [2.472, 10.2, 8.062], [7.482, 9.965, 5.448], [10.321, 6.966, 8.318], [2.532, 8.864, 10.287], [4.007, 6.961, 5.58], [0.48, 5.758, 9.254], [0.419, -0.17, 11.05], [2.395, 1.121, 5.864], [9.312, 9.958, 9.098], [5.711, 1.224, 11.905], [0.201, 0.15, 6.948], [9.241, 6.435, 7.197], [7.943, 5.784, 7.888], [10.527, 3.065, 10.105], [3.154, 8.936, 8.796], [9.266, 8.364, 11.486], [2.927, 2.413, 9.575], [5.884, 4.93, 5.296], [5.117, 3.807, 21.321], [5.119, 7.308, 21.315], [7.645, 0.314, 21.516], [10.132, 7.218, 19.249], [7.642, 7.312, 21.512], [3.861, 0.308, 22.899], [4.749, 0.298, 19.173], [9.11, 3.81, 22.91], [2.391, 7.304, 21.506], [6.249, 7.278, 17.72], [3.487, 7.509, 17.595], [-0.13, 0.32, 21.317], [4.799, 1.943, 15.05], [1.593, 6.094, 15.53], [3.862, 3.806, 22.904], [7.498, 2.001, 17.996], [2.24, 9.063, 17.966], [5.15, 2.06, 23.278], [3.374, 0.283, 17.658], [-0.134, 3.808, 21.328], [9.111, 7.311, 22.899], [7.454, 5.602, 18.015], [-0.225, 3.836, 19.202], [2.711, 2.054, 23.333], [4.416, 9.484, 15.057], [6.047, 0.176, 17.367], [-0.098, 9.062, 23.262], [8.969, 8.911, 19.462], [1.279, 9.058, 21.794], [-0.132, 7.306, 21.317], [2.395, 0.311, 21.508], [2.712, 9.056, 23.32], [8.957, 5.471, 19.351], [10.024, 0.335, 19.311], [4.787, 3.815, 19.183], [1.762, 1.668, 15.758], [7.961, 5.566, 23.332], [9.114, 0.312, 22.902], [5.121, 0.318, 21.319], [1.275, 2.058, 21.807], [9.365, 9.469, 15.805], [5.15, 9.059, 23.266], [6.223, 2.004, 19.537], [6.527, 5.56, 21.804], [5.164, 3.769, 15.646], [7.642, 3.811, 21.524], [0.986, 5.561, 19.654], [2.712, 5.561, 23.33], [7.586, 8.936, 18.014], [6.529, 9.062, 21.802], [0.995, 2.05, 19.645], [9.606, 1.856, 16.26], [2.239, 2.071, 17.768], [8.97, 2.257, 19.332], [3.859, 7.305, 22.894], [1.274, 5.555, 21.806], [7.963, 9.061, 23.33], [4.792, 7.333, 19.156], [-0.099, 5.562, 23.278], [6.526, 2.062, 21.809], [3.715, 9.088, 19.527], [7.044, -0.231, 14.433], [8.737, 7.22, 17.509], [3.689, 2.095, 19.38], [6.301, 5.534, 19.674], [1.01, 3.737, 17.664], [0.988, 9.093, 19.666], [8.433, 0.268, 18.022], [7.963, 2.06, 23.338], [5.15, 5.559, 23.271], [-0.098, 2.058, 23.281], [2.391, 3.807, 21.521], [-0.194, 7.45, 15.721], [0.202, 6.533, 12.355], [3.682, 3.592, 17.299], [5.604, 0.281, 15.414], [3.788, 5.526, 19.269], [0.867, 7.404, 17.719], [2.596, 8.726, 13.997], [6.272, 9.128, 19.575], [1.296, 2.365, 13.056], [8.908, 6.415, 14.195], [1.565, 9.288, 15.925], [2.295, 5.581, 17.579], [0.769, 0.336, 17.779], [0.342, 8.236, 13.729], [6.119, 4.008, 17.608], [6.684, 4.955, 14.877], [-0.039, 0.62, 13.924], [8.948, 9.534, 13.511], [7.165, 2.376, 15.94], [0.329, 0.378, 15.736], [8.676, 3.984, 17.216], [8.959, 3.801, 14.435]]}, "run_times": ["melt and quench of 2 cells with the learned potential PET-MAD, 64 runs (166 atoms): 3,038 to 5,411 s each on 4 vCPUs (AMD EPYC).", "r²SCAN relaxation, 128 runs (166 atoms): 117 to 782 s each on 16 vCPUs (AMD EPYC, Intel Xeon).", "HSE06 single point, 4 runs (166 atoms): 373 to 841 s each on 16 vCPUs (AMD EPYC, Intel Xeon)."]}